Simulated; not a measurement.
{"formula": "NiRu5Al6", "space_group": "Immm", "property": "relaxed structure and formation energy", "method": {"name": "r²SCAN", "program": "dft", "known_error": "On alloys and other crystals with few anions or none in our tests, it missed measured formation enthalpies by 0.05 eV per atom and volumes by 1.5% on average. Its competing phases and elements may have used any of our builds. Put on one zero, their energies agreed within 0.13 meV per atom in nine of ten, but about one magnetic run in fifty ended in another state."}, "notes": ["A learned potential took the relaxation's first steps, and DFT finished it. No distortion of lower symmetry was looked for, except any that an order of spins or orbitals brings, so the crystal may be unstable against one.", "The hull is built from a list of measured and predicted phases of these elements, in the same method. Most of those were relaxed by a learned potential and then loosely by DFT, which in a few left the potential's cell as it was.", "In our tests the cohesive energies of 22 transition metals missed by 0.4 eV per atom on average, and a compound carries its elements' errors in proportion.", "The states at the Fermi level are averaged over about 0.1 eV.", "A label such as Ru1 counts that element's sites, in the structure's order.", "The formation energy is relative to ferromagnetic fcc Ni, hcp Ru and fcc Al.", "Our list of phases has no other structure of this formula, so none was compared."], "values": {"formation_energy_eV_per_atom": -0.739, "energy_above_hull_meV_per_atom": 8, "cohesive_energy_eV_per_atom": 5.55, "band_gap_eV": 0.0, "states_at_fermi_level_per_eV_per_atom": 0.65, "unenhanced_sommerfeld_coefficient_mJ_per_K2_per_mol_of_atoms": 1.53, "density_g_per_cm3": 7.7, "volume_Å3_per_atom": 13.04, "magnetic_order": "none", "dimensions_of_bonding": 3, "is_polar": false, "nearest_neighbours_Å": {"Ru–Al": 2.52, "Ni–Al": 2.59}, "neighbours": {"Ni": "8 Al at 2.59 Å and 6 Ru (4 at 2.91 and 2 at 2.97 Å)", "Ru1": "8 Al (4 at 2.55 and 4 at 2.57 Å), 4 Ru at 2.97 Å and 2 Ni at 2.97 Å", "Ru2": "8 Al (2 at 2.55 and 6 at 2.56 Å) and 6 Ru (2 at 2.97, 2 at 2.98 and 2 at 3.01 Å)", "Ru3": "8 Al (2 at 2.52, 4 at 2.58 and 2 at 2.61 Å), 2 Ni at 2.91 Å and 4 Ru (2 at 2.98 and 2 at 3.01 Å)", "Al1": "6 Ru (2 at 2.52, 2 at 2.55 and 2 at 2.56 Å), 2 Ni at 2.59 Å and 6 Al (1 at 2.91, 4 at 2.97 and 1 at 3.04 Å)", "Al2": "7 Ru at 2.55 to 2.61 Å, 1 Ni at 2.59 Å and 6 Al at 2.94 to 3.00 Å"}, "lowest_mixture_of_other_formulas": [{"formula": "RuAl", "space_group": "Pm-3m", "share_of_atoms": 0.5, "formation_energy_eV_per_atom": -0.712, "structure_is_from": "the Materials Project"}, {"formula": "NiRu2Al3", "space_group": "Cmmm", "share_of_atoms": 0.5, "formation_energy_eV_per_atom": -0.782, "structure_is_from": "Alexandria"}], "energy_above_that_mixture_meV_per_atom": 8}, "structure": {"cell": {"a": 4.189, "b": 5.95, "c": 12.554}, "sites": [["Ni", "2a", 0, 0, 0], ["Ru", "2d", 0.5, 0, 0.5], ["Ru", "4i", 0, 0, 0.3323], ["Ru", "4j", 0.5, 0, 0.1603], ["Al", "4h", 0, 0.2448, 0.5], ["Al", "8l", 0, 0.2522, 0.1679]], "relaxed_in": "r²SCAN", "before_relaxation": {"source": "a calculated one from the Alexandria database", "space_group": "Immm", "cell": {"a": 4.223, "b": 6.014, "c": 12.641}, "sites": [["Ni", "2a", 0, 0, 0], ["Ru", "2d", 0.5, 0, 0.5], ["Ru", "4i", 0, 0, 0.3325], ["Ru", "4j", 0.5, 0, 0.1605], ["Al", "4h", 0, 0.2451, 0.5], ["Al", "8l", 0, 0.2521, 0.1679]]}}, "notes_on_the_results": {"notes": ["The relaxed crystal is itself among the listed phases, one from Alexandria.", "No lower state came from starting with parallel or opposed spins."]}, "run_times": {"relaxation_and_ground_state": ["The learned potential PET-OMat, first guess at the structure, which DFT may not use (12 atoms): 8 s on 4 vCPUs (Intel Xeon).", "r²SCAN single point, 11 runs (12 atoms): from 9 s (192 k-points, light settings) to 29 s (192 k-points, spin-polarised, light settings) on 4 vCPUs (AMD EPYC), summing to 3.6 min.", "r²SCAN relaxation (12 atoms, 243 k-points, 5 steps): 9 s on 16 vCPUs (AMD EPYC).", "r²SCAN single point with band energies (12 atoms, 320 k-points, bands at 233 k-points): 12 s on 16 vCPUs (AMD EPYC).", "Together these used 21 vCPU-minutes."]}}